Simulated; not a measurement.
{"formula": "ScRh2Si3", "space_group": "I4/mmm", "property": "electric field gradients and quadrupole couplings", "method": {"name": "r²SCAN", "program": "dft", "known_error": "In our tests on 74 crystals, 83 quadrupole couplings of various elements lay typically 10% from the measured ones, and within 25% four times in five, though small ones can be far off."}, "notes": ["The gradients are for atoms at rest. Vzz is the tensor's principal value of largest size. A coupling is the size of eQVzz/h, for the isotope's tabulated quadrupole moment Q (Stone, IAEA, INDC(NDS)-0833, 2021). A site's number counts its element's sites in the structure's order."], "caution": "Some of these results are doubtful; see the notes after them.", "values": {"sites": {"Sc": {"Vzz_1e21_V_per_m2": 1.19, "asymmetry": 0.0, "Vzz_axis": "along c", "isotope": "45Sc", "quadrupole_coupling_size_MHz": 6.34, "highest_NQR_line_MHz": 1.36}, "Rh1": {"Vzz_1e21_V_per_m2": 6.64, "asymmetry": 0.0}, "Rh2": {"Vzz_1e21_V_per_m2": -2.63, "asymmetry": 0.0}, "Si1": {"Vzz_1e21_V_per_m2": -2.19, "asymmetry": 0.0}, "Si2": {"Vzz_1e21_V_per_m2": 5.89, "asymmetry": 0.32}}}, "structure": {"cell": {"a": 3.999, "c": 23.865}, "sites": [["Sc", "4e", 0, 0, 0.1472], ["Rh", "4d", 0, 0.5, 0.25], ["Rh", "4e", 0, 0, 0.4004], ["Si", "4e", 0, 0, 0.3036], ["Si", "8g", 0, 0.5, 0.0491]], "relaxed_in": "r²SCAN", "starting_structure": "a calculated one from the Alexandria database"}, "ground_state": {"method": "r²SCAN", "program": "dft", "energy_above_hull_meV_per_atom": 75, "magnetic_order": "none"}, "notes_on_the_results": {"notes": ["At Rh1, Rh2, Si1 and Si2, a coarser mesh of k-points may change the gradient by up to a quarter, or by 0.04 × 10²¹ V/m² where it is small."]}, "run_times": {"this_property": ["r²SCAN single point with electric field gradients (12 atoms, 1,024 k-points): 15 s on 16 vCPUs (Intel Xeon).", "r²SCAN single point with electric field gradients (12 atoms, 675 k-points): 18 s on 4 vCPUs (Intel Xeon).", "Together these used 5.2 vCPU-minutes."]}}